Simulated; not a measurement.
{"formula": "BaSr2Ag2Sn2", "space_group": "R-3m", "property": "relaxed structure and formation energy", "method": {"name": "r²SCAN", "program": "dft", "known_error": "On alloys and other crystals with few anions or none in our tests, it missed measured formation enthalpies by 0.05 eV per atom and volumes by 1.5% on average. Its competing phases and elements may have used any of our builds. Put on one zero, their energies agreed within 0.13 meV per atom in nine of ten, but about one magnetic run in fifty ended in another state."}, "notes": ["A learned potential took the relaxation's first steps, and DFT finished it. No distortion of lower symmetry was looked for, except any that an order of spins or orbitals brings, so the crystal may be unstable against one.", "The values with spin–orbit coupling rest on a further run, with no atom moved. All the others leave it out.", "The hull is built from a list of measured and predicted phases of these elements, in the same method. Most of those were relaxed by a learned potential and then loosely by DFT, which in a few left the potential's cell as it was.", "In our tests the cohesive energies of 22 transition metals missed by 0.4 eV per atom on average, and a compound carries its elements' errors in proportion.", "The formation energy is relative to bcc Ba, fcc Sr (ferromagnetic in r²SCAN, unlike the real metal; the moments lower that metal by about 8 meV per Sr atom), fcc Ag and grey Sn.", "Our list of phases has no other structure of this formula, so none was compared.", "r²SCAN puts grey tin, the reference for Sn, about 0.1 eV per atom too far below white tin, the metal (against the real difference in Mehl et al., arXiv:2010.07168). So a metal's formation energy can be about 0.1 eV too high for each Sn atom, as our fit to measured intermetallics also finds, with a wide scatter. That changes its energy above the hull only where elemental Sn is a competing phase."], "caution": "Some of these results are doubtful; see the notes after them.", "values": {"formation_energy_eV_per_atom": -0.554, "energy_above_hull_meV_per_atom": 45, "cohesive_energy_eV_per_atom": 3.11, "band_gap_eV": 0.0, "states_at_fermi_level_per_eV_per_atom": 0.11, "unenhanced_sommerfeld_coefficient_mJ_per_K2_per_mol_of_atoms": 0.26, "density_g_per_cm3": 5.56, "volume_Å3_per_atom": 32.67, "magnetic_order": "none", "formation_energy_with_spin_orbit_eV_per_atom": -0.555, "band_gap_with_spin_orbit_eV": 0.0, "states_at_fermi_level_with_spin_orbit_per_eV_per_atom": 0.12, "dimensions_of_bonding": 3, "is_polar": false, "nearest_neighbours_Å": {"Ag–Sn": 2.92, "Sr–Sn": 3.27, "Ba–Ag": 3.72}, "neighbours": {"Ba": "6 Ag at 3.72 Å, 6 Sn at 3.82 Å and 2 Sr at 3.93 Å", "Sr": "4 Sn (3 at 3.27 and 1 at 3.94 Å), 3 Ag at 3.34 Å, 3 Sr at 3.82 Å and 1 Ba at 3.93 Å", "Ag": "3 Sn at 2.92 Å, 3 Sr at 3.34 Å and 3 Ba at 3.72 Å", "Sn": "3 Ag at 2.92 Å, 4 Sr (3 at 3.27 and 1 at 3.94 Å) and 3 Ba at 3.82 Å"}, "lowest_mixture_of_other_formulas": [{"formula": "SrAgSn", "space_group": "Imm2", "share_of_atoms": 0.429, "formation_energy_eV_per_atom": -0.578, "structure_is_by_analogy": true}, {"formula": "SrAg2", "space_group": "Imma", "share_of_atoms": 0.214, "formation_energy_eV_per_atom": -0.287, "structure_is_from": "the Materials Project"}, {"formula": "BaSrSn", "space_group": "Pnma", "share_of_atoms": 0.214, "formation_energy_eV_per_atom": -0.791, "structure_is_by_analogy": true}, {"formula": "BaSn", "space_group": "Cmcm", "share_of_atoms": 0.143, "formation_energy_eV_per_atom": -0.846, "structure_is_from": "the Materials Project"}], "energy_above_that_mixture_meV_per_atom": 45}, "structure": {"cell": {"a": 5.058, "c": 30.967}, "sites": [["Ba", "3a", 0, 0, 0], ["Sr", "6c", 0, 0, 0.1268], ["Ag", "6c", 0, 0, 0.408], ["Sn", "6c", 0, 0, 0.254]], "relaxed_in": "r²SCAN", "before_relaxation": {"source": "a calculated one from the Alexandria database", "space_group": "R-3m", "cell": {"a": 5.081, "c": 31.138}, "sites": [["Ba", "3a", 0, 0, 0], ["Sr", "6c", 0, 0, 0.1269], ["Ag", "6c", 0, 0, 0.4076], ["Sn", "6c", 0, 0, 0.2547]]}}, "notes_on_the_results": {"notes": ["The states at the Fermi level are averaged over about 0.1 eV. Its bands overlap so little that this average may be what gives it most of them, so they and the Sommerfeld coefficient are only rough.", "No moments survive from a start with parallel spins.", "It has no gap, as the valence and conduction bands overlap, by at least 0.18 eV.", "With spin–orbit coupling it has no gap, as the valence and conduction bands overlap by at least 0.27 eV. Without it there is none, as they overlap by at least 0.18 eV. The two overlaps come from different k-points, so a change in them needn't all be the coupling's.", "Its bands, in r²SCAN, touch or overlap only slightly, and that functional can close a real gap."]}, "run_times": {"relaxation_and_ground_state": ["The learned potential PET-MAD, first guess at the structure, which DFT may not use (7 atoms): 14 s on 4 vCPUs (AMD EPYC).", "r²SCAN single point, 4 runs (7 atoms): from 10 s (196 k-points, light settings) to 14 s (400 k-points) on 4 vCPUs (AMD EPYC), summing to 48 s.", "r²SCAN relaxation (7 atoms, 242 k-points, 5 steps): 13 s on 16 vCPUs (AMD EPYC).", "r²SCAN single point with band energies, 2 runs (7 atoms, 242 k-points): 10 s (bands at 150 k-points) and 18 s (bands at 319 k-points) on 16 vCPUs (AMD EPYC).", "r²SCAN single point with band energies (7 atoms, 242 k-points, bands at 8 k-points): 10 s on 4 vCPUs (AMD EPYC).", "r²SCAN single point with density of states (7 atoms, 100 k-points, 800-point k-mesh for the density of states): 20 s on 4 vCPUs (AMD EPYC).", "r²SCAN+SOC single point with density of states (7 atoms, 100 k-points, 800-point k-mesh for the density of states): 18 s on 16 vCPUs (AMD EPYC).", "r²SCAN+SOC single point with band energies (7 atoms, 100 k-points, bands at 10 k-points): 8 s on 16 vCPUs (AMD EPYC).", "Together these used 24 vCPU-minutes."]}}